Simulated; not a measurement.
{"formula": "NiRhPt6", "space_group": "P4/mmm", "property": "relaxed structure and formation energy", "method": {"name": "r²SCAN", "program": "dft", "known_error": "On magnetic metals in our tests, it missed measured formation enthalpies by 0.08 eV per atom and volumes by 2% on average. Its competing phases and elements may have used any of our builds. Put on one zero, their energies agreed within 0.13 meV per atom in nine of ten, but about one magnetic run in fifty ended in another state."}, "notes": ["A learned potential took the relaxation's first steps, and DFT finished it. No distortion of lower symmetry was looked for, except any that an order of spins or orbitals brings, so the crystal may be unstable against one.", "The values with spin–orbit coupling rest on a further run, with no atom moved and the spins started along c. All the others leave it out.", "The hull is built from a list of measured and predicted phases of these elements, in the same method. Most of those were relaxed by a learned potential and then loosely by DFT, which in a few left the potential's cell as it was.", "In our tests the cohesive energies of 22 transition metals missed by 0.4 eV per atom on average, and a compound carries its elements' errors in proportion.", "The states at the Fermi level are averaged over about 0.1 eV.", "A label such as Pt1 counts that element's sites, in the structure's order.", "The formation energy is relative to ferromagnetic fcc Ni, fcc Rh and fcc Pt.", "Our list of phases has no other structure of this formula, so none was compared.", "The magnetic orders were compared without spin–orbit coupling, which is strong on Rh, and can change which is lowest.", "r²SCAN can give a metal moments that are too large, or that the real one lacks, and can choose the wrong order."], "values": {"formation_energy_eV_per_atom": -0.055, "energy_above_hull_meV_per_atom": 9, "cohesive_energy_eV_per_atom": 5.58, "band_gap_eV": 0.0, "states_at_fermi_level_per_eV_per_atom": 1.09, "unenhanced_sommerfeld_coefficient_mJ_per_K2_per_mol_of_atoms": 2.57, "density_g_per_cm3": 18.87, "volume_Å3_per_atom": 14.65, "magnetic_order": "ferromagnetic", "kind_of_order_is_decided_in_this_method": true, "net_moment_μB_per_formula_unit": 4.06, "formation_energy_with_spin_orbit_eV_per_atom": -0.05, "band_gap_with_spin_orbit_eV": 0.0, "states_at_fermi_level_with_spin_orbit_per_eV_per_atom": 1.19, "dimensions_of_bonding": 3, "is_polar": false, "nearest_neighbours_Å": {"Ni–Pt": 2.72, "Pt–Pt": 2.72, "Rh–Pt": 2.74}, "neighbours": {"Ni": "12 Pt (8 at 2.72 and 4 at 2.74 Å) [cuboctahedron]", "Rh": "12 Pt (4 at 2.74 and 8 at 2.77 Å) [cuboctahedron]", "Pt1": "8 Pt at 2.72 Å and 4 Ni at 2.74 Å [cuboctahedron]", "Pt2": "4 Rh at 2.74 Å and 8 Pt at 2.77 Å [cuboctahedron]", "Pt3": "2 Ni at 2.72 Å, 8 Pt (2 at 2.72, 4 at 2.74 and 2 at 2.77 Å) and 2 Rh at 2.77 Å [cuboctahedron]"}, "shortest_distances_of_other_pairs_Å": {"Ni–Ni": 3.88, "Rh–Rh": 3.88, "Ni–Rh": 3.89}, "lowest_mixture_of_other_formulas": [{"formula": "Ni2Pt7", "space_group": "P-31m", "share_of_atoms": 0.562, "formation_energy_eV_per_atom": -0.093, "structure_is_from": "Alexandria"}, {"formula": "RhPt3", "space_group": "I4/mmm", "share_of_atoms": 0.25, "formation_energy_eV_per_atom": -0.025, "structure_is_from": "the Materials Project"}, {"formula": "RhPt2", "space_group": "Immm", "share_of_atoms": 0.188, "formation_energy_eV_per_atom": -0.028, "structure_is_from": "Alexandria"}], "energy_above_that_mixture_meV_per_atom": 9}, "structure": {"cell": {"a": 3.881, "c": 7.783}, "sites": [["Ni", "1a", 0, 0, 0], ["Rh", "1b", 0, 0, 0.5], ["Pt", "1c", 0.5, 0.5, 0], ["Pt", "1d", 0.5, 0.5, 0.5], ["Pt", "4i", 0, 0.5, 0.2457]], "relaxed_in": "r²SCAN", "before_relaxation": {"source": "a calculated one from the Alexandria database", "space_group": "P4/mmm", "cell": {"a": 3.915, "c": 7.842}, "sites": [["Ni", "1a", 0, 0, 0], ["Rh", "1b", 0, 0, 0.5], ["Pt", "1c", 0.5, 0.5, 0], ["Pt", "1d", 0.5, 0.5, 0.5], ["Pt", "4i", 0, 0.5, 0.2449]]}}, "run_times": {"relaxation_and_ground_state": ["The learned potential PET-OMat, first guess at the structure, which DFT may not use (8 atoms): 11 s on 4 vCPUs (AMD EPYC).", "r²SCAN single point, 12 runs (8 atoms): from 11 s (72 k-points, spin-polarised) to 43 s (800 k-points, spin-polarised) on 4 vCPUs (AMD EPYC), summing to 4.2 min.", "r²SCAN single point, 8 runs (16 atoms, spin-polarised): from 25 s (192 k-points, light settings) to 92 s (400 k-points) on 16 vCPUs (AMD EPYC), summing to 6.0 min.", "r²SCAN relaxation, 5 runs (spin-polarised): from 13 s (8 atoms, 300 k-points, 4 steps) to 71 s (16 atoms, 400 k-points, 4 steps) on 16 vCPUs (AMD EPYC), summing to 3.0 min.", "r²SCAN single point, 2 runs (8 atoms, 384 k-points, spin-polarised, light settings): 42 to 45 s each on 4 vCPUs (AMD EPYC).", "r²SCAN relaxation (16 atoms, 200 k-points, spin-polarised, 4 steps): 12 min on 16 vCPUs (AMD EPYC).", "r²SCAN single point with band energies (8 atoms, 800 k-points, bands at 175 k-points, spin-polarised): 25 s on 16 vCPUs (AMD EPYC).", "r²SCAN single point with density of states (8 atoms, 144 k-points, 1,152-point k-mesh for the density of states, spin-polarised): 28 s on 4 vCPUs (AMD EPYC).", "r²SCAN+SOC single point with density of states (8 atoms, 144 k-points, 1,152-point k-mesh for the density of states): 30 s on 16 vCPUs (AMD EPYC).", "Together these used 6.3 vCPU-hours."]}}